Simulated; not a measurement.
{"formula": "CoFeSbO6", "space_group": "P-31c", "property": "magnetic ordering temperature, exchange couplings and magnons", "method": {"name": "r²SCAN+U (U = 2.3 eV on Co and 2.5 eV on Fe) fit to collinear orders' energies, with a classical Monte Carlo", "program": "The DFT code and UppASD 6.0.2", "known_error": "On oxides and fluorides with a U it was mostly too low, and came within a quarter of the measured ordering temperature for 7 of 9 in our first test but only 1 of 11 in a second, where it gave 0.1 to 2 times the measured one, and it was far too high for a ferromagnetic iodide."}, "notes": ["These values belong to the calculated collinear order, which may well not be the real one, and another order would have others.", "The couplings are from the energies of collinear orders, with the relaxed crystal held. 12 runs were made, in cells of up to 36 atoms. The k-meshes have 54 to 144 points.", "The model leaves out anisotropy, which can hold a collinear order against a small gain.", "The Curie–Weiss temperature is much rougher than an ordering temperature, and can have the wrong sign where couplings compete.", "A coupling's neighbours are the number of such pairs that an atom of its first site has, on average.", "With a U the couplings and magnons may still be too strong. Classical spins order too low, which can hide that in the temperature.", "The values leave out spin–orbit coupling.", "The remaining notes are on the crystal's structure and ground state.", "In our tests on oxides, the gap in r²SCAN with a U missed measured ones by 0.5 eV on average, and was about as often too wide as too narrow.", "r²SCAN+U can choose the wrong magnetic order, or give one to a crystal that really has none."], "caution": "Some of these results are doubtful; see the notes after them.", "structure": {"cell": {"a": 4.953, "c": 8.68}, "sites": [["Co", "2c", "1/3", "2/3", 0.25], ["Fe", "2b", 0, 0, 0], ["Sb", "2d", "2/3", "1/3", 0.25], ["O", "12i", 0.0165, 0.3528, 0.1306]], "relaxed_in": "r²SCAN+U (U = 2.3 eV on Co and 2.5 eV on Fe)", "starting_structure": "a calculated one from the Alexandria database"}, "values": {"curie_temperature_K": null, "mean_field_temperature_K": null, "curie_weiss_temperature_K": -31, "model_keeps_the_order": false, "magnon_bandwidth_meV": null, "mean_spins_with_what_they_induce_μB": {"Co": 1.0, "Fe": 5.0}, "chief_couplings": [{"pair": "Co–Fe", "distance_Å": 3.59, "neighbours": 6, "J_meV": 5.34}, {"pair": "Co–Fe", "distance_Å": 6.12, "neighbours": 6, "J_meV": 0.29}, {"pair": "Fe–Fe", "distance_Å": 4.34, "neighbours": 2, "J_meV": -2.59}, {"pair": "Fe–Fe", "distance_Å": 4.95, "neighbours": 6, "J_meV": 0.19}, {"pair": "Fe–Fe", "distance_Å": 6.59, "neighbours": 6, "J_meV": -2.94}, {"pair": "Co–Co", "distance_Å": 4.95, "neighbours": 6, "J_meV": -0.67}, {"pair": "Co–Co", "distance_Å": 5.2, "neighbours": 6, "J_meV": 0.1}]}, "ground_state": {"method": "r²SCAN+U", "program": "dft", "energy_above_hull_meV_per_atom": 117, "magnetic_order": "ferromagnetic"}, "notes_on_the_results": {"notes": ["They are fitted to E = −Σ J e·e over pairs of unit vectors, so a positive J favours parallel spins. There are 7 couplings, out to 6.6 Å, which take in those of longer bonds. The fit has no separate term for one bond within that reach, at 6.59 Å, so its coupling is either missing or taken in by others. The fit misses the energies by 0.10 meV per spin, where those energies span 34 meV per spin.", "All of one atom's couplings add up to: Co +30.3, Fe +12.1 meV.", "Cooled in UppASD, the model ends in a spiral or canted state, 0.76 meV per spin below this order. That gain is 6.7% of the cooled state's energy. In that state the Co–Fe pairs at 3.59 Å that are parallel in this order have a mean cosine of +0.74, and the Fe–Fe pairs at 6.59 Å that are parallel in this order have a mean cosine of +0.10.", "In a classical Monte Carlo (UppASD) the cooled state orders at 38 K, against 93 K in mean field. Since that state isn't the collinear order that was calculated, neither of its temperatures is given as a value.", "With the same couplings, quantum spins that all had one S would have mean-field and Curie–Weiss temperatures (S + 1)/S times as large as these classical ones. But the model's moments differ in size, and if the real spins do too, no such factor holds."]}, "run_times": {"this_property": ["r²SCAN+U single point, 9 runs (spin-polarised): from 11 s (18 atoms, 144 k-points) to 45 s (36 atoms, 54 k-points) on 16 vCPUs, summing to 3.7 min.", "r²SCAN+U single point, 3 runs (18 atoms, 144 k-points, spin-polarised): 30 to 48 s each on 4 vCPUs (AMD EPYC), summing to 1.8 min.", "UppASD, classical Heisenberg Monte Carlo temperature scan with the model's ground state (4 spins and 50 couplings per cell, supercells of some thousands of spins): 34 s on 16 vCPUs (AMD EPYC).", "Together these used 76 vCPU-minutes."]}}